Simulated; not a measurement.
{"formula": "Sr2IrCuC", "space_group": "P4/mmm", "property": "relaxed structure and formation energy", "method": {"name": "r²SCAN", "program": "dft", "known_error": "On alloys and other crystals with few anions or none in our tests, it missed measured formation enthalpies by 0.05 eV per atom and volumes by 1.5% on average. Its competing phases and elements may have used any of our builds. Put on one zero, their energies agreed within 0.13 meV per atom in nine of ten, but about one magnetic run in fifty ended in another state."}, "notes": ["A learned potential took the relaxation's first steps, and DFT finished it. No distortion of lower symmetry was looked for, except any that an order of spins or orbitals brings, so the crystal may be unstable against one.", "The values with spin–orbit coupling rest on a further run, with no atom moved. All the others leave it out.", "The hull is built from a list of measured and predicted phases of these elements, in the same method. Most of those were relaxed by a learned potential and then loosely by DFT, which in a few left the potential's cell as it was.", "In our tests the cohesive energies of 22 transition metals missed by 0.4 eV per atom on average, and a compound carries its elements' errors in proportion.", "The states at the Fermi level are averaged over about 0.1 eV.", "Our list of phases has no other structure of this formula, so none was compared."], "structure": {"cell": {"a": 5.459, "c": 3.835}, "sites": [["Sr", "2e", 0, 0.5, 0.5], ["Ir", "1a", 0, 0, 0], ["Cu", "1c", 0.5, 0.5, 0], ["C", "1b", 0, 0, 0.5]], "relaxed_in": "r²SCAN", "before_relaxation": {"source": "a calculated one from the Alexandria database", "space_group": "P4/mmm", "cell": {"a": 5.474, "c": 3.868}, "sites": [["Sr", "2e", 0, 0.5, 0.5], ["Ir", "1a", 0, 0, 0], ["Cu", "1c", 0.5, 0.5, 0], ["C", "1b", 0, 0, 0.5]]}}, "values": {"formation_energy_eV_per_atom": -0.129, "energy_above_hull_meV_per_atom": 95, "cohesive_energy_eV_per_atom": 4.57, "band_gap_eV": 0.0, "states_at_fermi_level_per_eV_per_atom": 0.35, "unenhanced_sommerfeld_coefficient_mJ_per_K2_per_mol_of_atoms": 0.82, "density_g_per_cm3": 6.44, "volume_Å3_per_atom": 22.85, "magnetic_order": "none", "formation_energy_with_spin_orbit_eV_per_atom": -0.127, "band_gap_with_spin_orbit_eV": 0.0, "states_at_fermi_level_with_spin_orbit_per_eV_per_atom": 0.35, "dimensions_of_bonding": 3, "is_polar": false, "nearest_neighbours_Å": {"Ir–C": 1.92, "Sr–C": 2.73, "Sr–Cu": 3.34}, "neighbours": {"Sr": "2 C at 2.73 Å (180° apart), 4 Ir at 3.34 Å and 4 Cu at 3.34 Å", "Ir": "2 C at 1.92 Å (180° apart) and 8 Sr at 3.34 Å", "Cu": "8 Sr at 3.34 Å", "C": "2 Ir at 1.92 Å (180° apart) and 4 Sr at 2.73 Å [CIr₂Sr₄ octahedron]"}, "shortest_distances_of_other_pairs_Å": {"Sr–Sr": 3.83, "Ir–Ir": 3.83, "Cu–Cu": 3.83, "Ir–Cu": 3.86}, "lowest_mixture_of_other_formulas": [{"formula": "Sr3IrC4", "space_group": "C2/m", "share_of_atoms": 0.4, "formation_energy_eV_per_atom": -0.24, "structure_is_from": "Alexandria"}, {"formula": "SrIr", "space_group": "P6_3/mmc", "share_of_atoms": 0.3, "formation_energy_eV_per_atom": -0.361, "structure_is_by_analogy": true}, {"formula": "SrCu3", "space_group": "R-3m", "share_of_atoms": 0.2, "formation_energy_eV_per_atom": -0.062, "structure_is_from": "OQMD"}, {"formula": "SrCu", "space_group": "P6_3/mmc", "share_of_atoms": 0.1, "formation_energy_eV_per_atom": -0.076, "structure_is_from": "the Materials Project"}], "energy_above_that_mixture_meV_per_atom": 95}, "notes_on_the_results": {"notes": ["The formation energy is relative to fcc Sr (ferromagnetic in r²SCAN, unlike the real metal; the moments lower that metal by about 8 meV per Sr atom), fcc Ir, fcc Cu and graphite.", "No lower state came from starting with parallel spins."]}, "run_times": {"relaxation_and_ground_state": ["The learned potential PET-MAD, first guess at the structure, which DFT may not use (5 atoms): 13 s on 4 vCPUs (AMD EPYC).", "r²SCAN single point, 5 runs (5 atoms): from 6 s (72 k-points, spin-polarised) to 9 s (300 k-points, spin-polarised, light settings) on 4 vCPUs, summing to 38 s.", "r²SCAN relaxation (5 atoms, 320 k-points, 5 steps): 12 s on 4 vCPUs (AMD EPYC).", "r²SCAN single point with band energies (5 atoms, 350 k-points, bands at 194 k-points): 8 s on 4 vCPUs (AMD EPYC).", "r²SCAN single point with density of states (5 atoms, 250 k-points, 2,000-point k-mesh for the density of states): 13 s on 4 vCPUs (Intel Xeon).", "r²SCAN+SOC single point with density of states (5 atoms, 250 k-points, 2,000-point k-mesh for the density of states): 10 s on 16 vCPUs (AMD EPYC).", "Together these used 8.3 vCPU-minutes."]}}